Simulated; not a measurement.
{"formula": "Tl3BSe3", "space_group": "P2_1/m", "property": "band gap", "method": {"name": "HSE06, without phonons or spin–orbit coupling, but for the values that name the coupling", "program": "dft", "known_error": "In our tests on 150 semiconductors to which it gave 1 to 4 eV, HSE06 missed the measured gap by 0.3 eV on average, and was up to about 1 eV too narrow in ionic ones."}, "notes": ["HSE06's band edges were sought on its k-mesh, at points where the ground state's bands lie at or near their edges, and where its own levels pointed to a narrower gap. So a place that symmetry doesn't fix is usually taken from those bands, and is only rough.", "The change that spin–orbit coupling makes to the gap is from HSE06 made self-consistent with it.", "In our tests on 16 gaps under 4 eV, HSE06 with the coupling was 0.2 eV narrower than measured on average, and it can be 1 eV narrower in an ionic crystal.", "Coordinates of k are in the reciprocal axes of the conventional cell."], "structure": {"cell": {"a": 5.546, "b": 10.098, "c": 6.832, "beta": 97.01}, "sites": [["Tl", "2e", 0.1921, 0.25, 0.0201], ["Tl", "4f", 0.2679, 0.5571, 0.6672], ["B", "2e", 0.6071, 0.25, 0.7389], ["Se", "2e", 0.3106, 0.25, 0.5519], ["Se", "4f", 0.2456, 0.5822, 0.1669]], "relaxed_in": "r²SCAN+rVV10", "starting_structure": "a measured one from the Crystallography Open Database"}, "values": {"band_gap_eV": 1.23, "gap_type": "indirect", "valence_top_at": "near k = (0.15, 0, −0.43)", "conduction_bottom_at": "near k = (0.43, 0, −0.56)", "least_direct_gap_eV": 1.53, "least_direct_gap_at": "zone-boundary point k = (0, 0, 0.5)", "band_gap_with_spin_orbit_eV": 1.1, "least_direct_gap_with_spin_orbit_eV": 1.18}, "ground_state": {"method": "r²SCAN+rVV10", "program": "dft", "energy_above_hull_meV_per_atom": 0, "band_gap_eV": 1.05, "band_gap_with_spin_orbit_eV": 0.91, "magnetic_order": "none"}, "run_times": {"this_property": ["HSE06 single point with band energies, 2 runs (14 atoms): 22 s (12 k-points, bands at 3 k-points) and 44 s (40 k-points, bands at 8 k-points) on 16 vCPUs (AMD EPYC).", "HSE06+SOC single point with band energies (14 atoms, 12 k-points, bands at 3 k-points): 89 s on 32 vCPUs (AMD EPYC).", "Together these used 65 vCPU-minutes."]}}